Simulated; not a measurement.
{"formula": "CsGdZnTe3", "space_group": "Cmcm", "property": "formation and cohesive energy", "units": {"formation energy": "eV per atom", "cohesive energy": "eV per atom"}, "notes": ["The measured volume is a single paper's, mostly at room temperature, and other papers' can differ from it by 1 or 2%.", "These energies are for 0 K, without zero-point motion, and without spin–orbit coupling unless their method names it.", "The starting structure is a measured one from the Crystallography Open Database, with 12 atoms in the primitive cell.", "Each ground state has the lowest of a few collinear magnetic orders, which needn't be the real crystal's.", "A method without structure_from relaxed the crystal itself. Its time sums all of its runs on this crystal, with any search of magnetic orders. A method with structure_from starts from that ground state, whose runs its time leaves out, and so does one with relaxed_again_from, which then relaxes the crystal by its own method. Runs on elements and free atoms, which many crystals share, are mostly left out too. Machines differ, so like runs' times can differ severalfold. K-points are counted before symmetry."], "calculated": {"the local density approximation": [{"method": "LDA", "program": "our DFT code", "notes": ["Its PAW files were made for PBE, and in tests two programs' LDA formation energies typically differed by 0.01 eV per atom, and by 0.02 in oxides."], "values": {"formation energy": -1.1}, "volume_above_measured_percent": -6.7, "magnetic_order": "antiferromagnetic", "vCPU_hours": 1.6, "longest_run": "Our DFT code, LDA single point with band energies (24 atoms, 72 k-points, bands at 86 k-points, spin-polarised): 2.2 min on 16 vCPUs (AMD EPYC)", "notes_on_the_results": {"notes": ["Its formation energy is from bcc Cs (space group Im-3m), hcp Gd (space group P6_3/mmc, antiferromagnetic in LDA, unlike the real metal), hcp Zn (space group P6_3/mmc) and trigonal Te (space group P3_121)."]}}], "GGAs": [{"method": "AM05", "program": "VASP 6.6.1", "values": {"formation energy": -1.087}, "volume_above_measured_percent": 1.9, "magnetic_order": "antiferromagnetic", "notes_on_the_results": {"notes": ["Its formation energy is from bcc Cs (space group Im-3m), hcp Gd (space group P6_3/mmc, antiferromagnetic in AM05, unlike the real metal), hcp Zn (space group P6_3/mmc) and trigonal Te (space group P3_121)."]}}, {"method": "BLYP", "program": "our DFT code", "values": {"formation energy": -1.204}, "volume_above_measured_percent": 15.5, "magnetic_order": "antiferromagnetic", "vCPU_hours": 1.5, "longest_run": "Our DFT code, BLYP single point (12 atoms, 96 k-points, spin-polarised): 71 s on 4 vCPUs (Intel Xeon)", "notes_on_the_results": {"notes": ["Its formation energy is from bcc Cs (space group Im-3m), hcp Gd (space group P6_3/mmc, antiferromagnetic in BLYP, unlike the real metal), hcp Zn (space group P6_3/mmc) and trigonal Te (space group P3_121)."]}}, {"method": "PBE", "program": "VASP 6.6.1", "values": {"formation energy": -1.126}, "volume_above_measured_percent": 6.6, "magnetic_order": "antiferromagnetic", "notes_on_the_results": {"notes": ["Its formation energy is from bcc Cs (space group Im-3m), hcp Gd (space group P6_3/mmc, antiferromagnetic in PBE, unlike the real metal), hcp Zn (space group P6_3/mmc) and trigonal Te (space group P3_121)."]}}, {"method": "PBE", "program": "our DFT code", "values": {"formation energy": -1.126}, "volume_above_measured_percent": 6.2, "magnetic_order": "antiferromagnetic", "vCPU_hours": 1.6, "longest_run": "Our DFT code, PBE single point (24 atoms, 24 k-points, spin-polarised, light settings): 76 s on 4 vCPUs (Intel Xeon)", "notes_on_the_results": {"notes": ["Its formation energy is from bcc Cs (space group Im-3m), hcp Gd (space group P6_3/mmc, antiferromagnetic in PBE, unlike the real metal), hcp Zn (space group P6_3/mmc) and trigonal Te (space group P3_121)."]}}, {"method": "PBEsol", "program": "our DFT code", "values": {"formation energy": -1.091}, "volume_above_measured_percent": -1.8, "magnetic_order": "antiferromagnetic", "vCPU_hours": 1.7, "longest_run": "Our DFT code, PBEsol single point with band energies (24 atoms, 72 k-points, bands at 86 k-points, spin-polarised): 1.9 min on 16 vCPUs (Intel Xeon)", "notes_on_the_results": {"notes": ["Its formation energy is from bcc Cs (space group Im-3m), hcp Gd (space group P6_3/mmc, antiferromagnetic in PBEsol, unlike the real metal), hcp Zn (space group P6_3/mmc) and trigonal Te (space group P3_121)."]}}, {"method": "PBEsol", "program": "VASP 6.6.1", "values": {"formation energy": -1.09}, "volume_above_measured_percent": -1.7, "magnetic_order": "antiferromagnetic", "notes_on_the_results": {"notes": ["Its formation energy is from bcc Cs (space group Im-3m), hcp Gd (space group P6_3/mmc, antiferromagnetic in PBEsol, unlike the real metal), hcp Zn (space group P6_3/mmc) and trigonal Te (space group P3_121)."]}}, {"method": "revPBE", "program": "our DFT code", "values": {"formation energy": -1.142}, "volume_above_measured_percent": 12.2, "magnetic_order": "antiferromagnetic", "vCPU_hours": 1.8, "longest_run": "Our DFT code, revPBE single point with band energies (24 atoms, 48 k-points, bands at 80 k-points, spin-polarised): 1.7 min on 16 vCPUs (AMD EPYC)"}, {"method": "RPBE", "program": "our DFT code", "values": {"formation energy": -1.136}, "volume_above_measured_percent": 13.9, "magnetic_order": "antiferromagnetic", "vCPU_hours": 1.4, "longest_run": "Our DFT code, RPBE single point with band energies (24 atoms, 48 k-points, bands at 80 k-points, spin-polarised): 93 s on 16 vCPUs (AMD EPYC)"}], "GGAs with dispersion forces": [{"method": "BEEF-vdW", "program": "VASP 6.6.1", "values": {"formation energy": -1.146}, "volume_above_measured_percent": 8.3, "magnetic_order": "antiferromagnetic", "notes_on_the_results": {"notes": ["Its formation energy is from bcc Cs (space group Im-3m), hcp Gd (space group P6_3/mmc, antiferromagnetic in BEEF-vdW, unlike the real metal), hcp Zn (space group P6_3/mmc) and trigonal Te (space group P3_121)."]}}, {"method": "optB86b-vdW", "program": "VASP 6.6.1", "values": {"formation energy": -1.135}, "volume_above_measured_percent": -0.8, "magnetic_order": "antiferromagnetic", "notes_on_the_results": {"notes": ["Its formation energy is from bcc Cs (space group Im-3m), hcp Gd (space group P6_3/mmc, antiferromagnetic in optB86b-vdW, unlike the real metal), hcp Zn (space group P6_3/mmc) and trigonal Te (space group P3_121)."]}}, {"method": "optB88-vdW", "program": "VASP 6.6.1", "values": {"formation energy": -1.172}, "volume_above_measured_percent": 1.4, "magnetic_order": "antiferromagnetic", "notes_on_the_results": {"notes": ["Its formation energy is from bcc Cs (space group Im-3m), hcp Gd (space group P6_3/mmc, antiferromagnetic in optB88-vdW, unlike the real metal), hcp Zn (space group P6_3/mmc) and trigonal Te (space group P3_121)."]}}, {"method": "PBE+D3", "program": "our DFT code", "values": {"formation energy": -1.086}, "volume_above_measured_percent": -1.7, "magnetic_order": "antiferromagnetic", "vCPU_hours": 1.5, "longest_run": "Our DFT code, PBE+D3 single point with band energies (24 atoms, 72 k-points, bands at 86 k-points, spin-polarised): 90 s on 16 vCPUs (AMD EPYC)", "notes_on_the_results": {"notes": ["Its formation energy is from bcc Cs (space group Im-3m), hcp Gd (space group P6_3/mmc, antiferromagnetic in PBE+D3, unlike the real metal), hcp Zn (space group P6_3/mmc) and trigonal Te (space group P3_121)."]}}, {"method": "rev-vdW-DF2", "program": "VASP 6.6.1", "values": {"formation energy": -1.125}, "volume_above_measured_percent": -0.1, "magnetic_order": "antiferromagnetic", "notes_on_the_results": {"notes": ["Its formation energy is from bcc Cs (space group Im-3m), hcp Gd (space group P6_3/mmc, antiferromagnetic in rev-vdW-DF2, unlike the real metal), hcp Zn (space group P6_3/mmc) and trigonal Te (space group P3_121)."]}}, {"method": "revPBE+D3", "program": "our DFT code", "values": {"formation energy": -1.051}, "volume_above_measured_percent": -2.7, "magnetic_order": "antiferromagnetic", "vCPU_hours": 1.5, "longest_run": "Our DFT code, revPBE+D3 single point (24 atoms, 24 k-points, spin-polarised, light settings): 94 s on 4 vCPUs (Intel Xeon)", "notes_on_the_results": {"notes": ["Its formation energy is from bcc Cs (space group Im-3m), hcp Gd (space group P6_3/mmc, antiferromagnetic in revPBE+D3, unlike the real metal), hcp Zn (space group P6_3/mmc) and trigonal Te (space group P3_121)."]}}, {"method": "rVV10", "program": "VASP 6.6.1", "values": {"formation energy": -1.104}, "volume_above_measured_percent": 2.3, "magnetic_order": "antiferromagnetic", "notes_on_the_results": {"notes": ["Its formation energy is from bcc Cs (space group Im-3m), hcp Gd (space group P6_3/mmc, antiferromagnetic in rVV10, unlike the real metal), hcp Zn (space group P6_3/mmc) and trigonal Te (space group P3_121)."]}}, {"method": "vdW-DF-cx", "program": "VASP 6.6.1", "values": {"formation energy": -1.115}, "volume_above_measured_percent": -1.9, "magnetic_order": "antiferromagnetic", "notes_on_the_results": {"notes": ["Its formation energy is from bcc Cs (space group Im-3m), hcp Gd (space group P6_3/mmc, antiferromagnetic in vdW-DF-cx, unlike the real metal), hcp Zn (space group P6_3/mmc) and trigonal Te (space group P3_121)."]}}, {"method": "vdW-DF2", "program": "VASP 6.6.1", "values": {"formation energy": -1.183}, "volume_above_measured_percent": 12.1, "magnetic_order": "antiferromagnetic", "notes_on_the_results": {"notes": ["Its formation energy is from bcc Cs (space group Im-3m), hcp Gd (space group P6_3/mmc, antiferromagnetic in vdW-DF2, unlike the real metal), hcp Zn (space group P6_3/mmc) and trigonal Te (space group P3_121)."]}}, {"method": "vdW-DF3-opt2", "program": "VASP 6.6.1", "values": {"formation energy": -1.121}, "volume_above_measured_percent": -1.0, "magnetic_order": "antiferromagnetic", "notes_on_the_results": {"notes": ["Its formation energy is from bcc Cs (space group Im-3m), hcp Gd (space group P6_3/mmc, antiferromagnetic in vdW-DF3-opt2, unlike the real metal), hcp Zn (space group P6_3/mmc) and trigonal Te (space group P3_121)."]}}], "meta-GGAs": [{"method": "LAK", "program": "VASP 6.6.1", "values": {"formation energy": -1.231}, "volume_above_measured_percent": 7.7, "magnetic_order": "antiferromagnetic"}, {"method": "r²SCAN", "program": "our DFT code", "values": {"formation energy": -1.308, "cohesive energy": 3.47}, "volume_above_measured_percent": 3.9, "magnetic_order": "antiferromagnetic", "vCPU_hours": 1.6, "longest_run": "Our DFT code, r²SCAN single point (24 atoms, 12 k-points, spin-polarised, light settings): 78 s on 4 vCPUs (Intel Xeon)"}, {"method": "r²SCAN", "program": "VASP 6.6.1", "values": {"formation energy": -1.31, "cohesive energy": 3.47}, "volume_above_measured_percent": 3.9, "magnetic_order": "antiferromagnetic"}, {"method": "r²SCAN", "program": "ABINIT 10.8.3", "values": {"formation energy": -1.301}, "volume_above_measured_percent": 4.4, "magnetic_order": "antiferromagnetic"}, {"method": "r²SCAN+D3", "program": "our DFT code", "values": {"formation energy": -1.293}, "volume_above_measured_percent": 0.5, "magnetic_order": "antiferromagnetic", "vCPU_hours": 1.6, "longest_run": "Our DFT code, r²SCAN+D3 single point (24 atoms, 12 k-points, spin-polarised, light settings): 94 s on 4 vCPUs (Intel Xeon)"}, {"method": "r²SCAN+D4", "program": "our DFT code", "values": {"formation energy": -1.294}, "volume_above_measured_percent": 1.9, "magnetic_order": "antiferromagnetic", "vCPU_hours": 1.7, "longest_run": "Our DFT code, r²SCAN+D4 single point with band energies (24 atoms, 72 k-points, bands at 11 k-points, spin-polarised): 1.8 min on 16 vCPUs (Intel Xeon)"}, {"method": "r²SCAN+rVV10", "program": "our DFT code", "values": {"formation energy": -1.296, "cohesive energy": 3.67}, "volume_above_measured_percent": 0.0, "magnetic_order": "antiferromagnetic", "vCPU_hours": 1.6, "longest_run": "Our DFT code, r²SCAN+rVV10 single point with band energies (24 atoms, 72 k-points, bands at 54 k-points, spin-polarised): 58 s on 16 vCPUs (AMD EPYC)"}, {"method": "r²SCAN+rVV10, corrected for spin–orbit coupling", "program": "our DFT code", "structure_from": "r²SCAN+rVV10", "spin_orbit_shift_from": {"formation energy": "r²SCAN+rVV10+SOC in our DFT code"}, "values": {"formation energy": -1.289}, "vCPU_hours": 3.1, "longest_run": "Our DFT code, r²SCAN+rVV10+SOC single point with band energies (24 atoms, 8 k-points, bands at 10 k-points): 12 min on 16 vCPUs (Intel Xeon)"}, {"method": "r²SCAN, corrected for spin–orbit coupling", "program": "our DFT code", "structure_from": "r²SCAN", "spin_orbit_shift_from": {"formation energy": "r²SCAN+SOC in our DFT code"}, "values": {"formation energy": -1.301}, "vCPU_hours": 2.8, "longest_run": "Our DFT code, r²SCAN+SOC single point with band energies (24 atoms, 8 k-points, bands at 9 k-points): 11 min on 16 vCPUs (Intel Xeon)"}], "hybrid functionals": [{"method": "B3LYP", "program": "our DFT code", "values": {"formation energy": -1.344}, "volume_above_measured_percent": 12.2, "magnetic_order": "antiferromagnetic", "vCPU_hours": 18, "longest_run": "Our DFT code, B3LYP single point (24 atoms, 8 k-points, spin-polarised): 14 min on 32 vCPUs (Intel Xeon)"}, {"method": "HSE06", "program": "our DFT code", "values": {"formation energy": -1.287}, "volume_above_measured_percent": 5.1, "magnetic_order": "antiferromagnetic", "vCPU_hours": 14, "longest_run": "Our DFT code, HSE06 single point (24 atoms, 8 k-points, spin-polarised): 9.6 min on 32 vCPUs (Intel Xeon)"}, {"method": "HSE06+D3", "program": "our DFT code", "values": {"formation energy": -1.27}, "volume_above_measured_percent": -5.3, "magnetic_order": "antiferromagnetic", "vCPU_hours": 14, "longest_run": "Our DFT code, HSE06 single point (24 atoms, 8 k-points, spin-polarised): 6.6 min on 32 vCPUs (AMD EPYC)"}, {"method": "HSEsol", "program": "our DFT code", "values": {"formation energy": -1.274}, "volume_above_measured_percent": -0.2, "magnetic_order": "antiferromagnetic", "vCPU_hours": 94, "longest_run": "Our DFT code, HSEsol relaxation (24 atoms, 8 k-points, spin-polarised, 7 steps): 2.2 h on 32 vCPUs (Intel Xeon)"}, {"method": "PBE0", "program": "our DFT code", "values": {"formation energy": -1.306}, "volume_above_measured_percent": 5.0, "magnetic_order": "antiferromagnetic", "vCPU_hours": 12, "longest_run": "Our DFT code, PBE0 single point (24 atoms, 8 k-points, spin-polarised): 9.2 min on 32 vCPUs (AMD EPYC)"}, {"method": "r²SCAN0", "program": "our DFT code", "values": {"formation energy": -1.418}, "volume_above_measured_percent": 3.9, "magnetic_order": "antiferromagnetic", "vCPU_hours": 11, "longest_run": "Our DFT code, r²SCAN0 single point (24 atoms, 8 k-points, spin-polarised): 9.0 min on 32 vCPUs (AMD EPYC)", "notes_on_the_results": {"notes": ["Its formation energy is from bcc Cs (space group Im-3m), hcp Gd (space group P6_3/mmc, antiferromagnetic in the lowest state that our search found in r²SCAN0, unlike the real metal), hcp Zn (space group P6_3/mmc) and trigonal Te (space group P3_121)."]}}, {"method": "r²SCANh", "program": "our DFT code", "values": {"formation energy": -1.354}, "volume_above_measured_percent": 4.0, "magnetic_order": "antiferromagnetic", "vCPU_hours": 17, "longest_run": "Our DFT code, r²SCANh single point (24 atoms, 8 k-points, spin-polarised): 13 min on 32 vCPUs (Intel Xeon)"}, {"method": "HSE06, corrected for spin–orbit coupling", "program": "our DFT code", "structure_from": "HSE06", "spin_orbit_shift_from": {"formation energy": "r²SCAN+SOC in our DFT code"}, "values": {"formation energy": -1.28}, "vCPU_hours": 2.7, "longest_run": "Our DFT code, r²SCAN+SOC single point with band energies (24 atoms, 8 k-points, bands at 11 k-points): 10 min on 16 vCPUs (AMD EPYC)"}]}, "without_a_value": [{"methods": ["SCAN in VASP"], "why": "Our set-up doesn't run it."}, {"methods": ["revTPSS in VASP"], "why": "Our set-up doesn't run it."}, {"methods": ["MS2 in VASP"], "why": "Our set-up doesn't run it."}, {"methods": ["r²SCAN-L in VASP"], "why": "Our set-up doesn't run it."}, {"methods": ["OFR2 in VASP"], "why": "Our set-up doesn't run it."}]}